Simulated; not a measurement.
{"formula": "SnGe2As3", "space_group": "C2/m", "property": "band gap", "method": {"name": "HSE06, without phonons or spin–orbit coupling, but for the values that name the coupling", "program": "dft"}, "notes": ["The change that spin–orbit coupling makes to the gap is from HSE06 made self-consistent with it.", "Coordinates of k are in the reciprocal axes of the conventional cell."], "values": {"band_gap_eV": 0.52, "gap_type": "direct", "valence_top_at": "zone-boundary point k = (1, 0, −0.5)", "conduction_bottom_at": "zone-boundary point k = (1, 0, −0.5)", "least_direct_gap_eV": 0.52, "band_gap_with_spin_orbit_eV": 0.51, "least_direct_gap_with_spin_orbit_eV": 0.51}, "structure": {"cell": {"a": 16.447, "b": 3.865, "c": 9.736, "beta": 103.03}, "sites": [["Sn", "4i", 0.2476, 0, 0.2867], ["Ge", "4i", 0.1251, 0, 0.4213], ["Ge", "4i", 0.4326, 0, 0.9137], ["As", "4i", 0.15, 0, 0.0319], ["As", "4i", 0.1432, 0, 0.6786], ["As", "4i", 0.4645, 0, 0.6754]], "relaxed_in": "r²SCAN+rVV10", "starting_structure": "a calculated one, made by putting other elements into a structure from the Materials Project or the Crystallography Open Database and relaxing it with the learned potential PET-OMat"}, "ground_state": {"method": "r²SCAN+rVV10", "program": "dft", "energy_above_hull_meV_per_atom": 30, "band_gap_eV": 0.25, "band_gap_with_spin_orbit_eV": 0.25, "magnetic_order": "none"}, "notes_on_the_results": {"notes": ["The coupling changes the ground state's gap, and its direct gaps on average, by so little that the bands are taken not to be inverted by it."], "on_the_method": {"known_error": "In our tests on 27 semiconductors to which it gave under 1 eV, HSE06 missed the measured gap by 0.2 eV on average."}}, "run_times": {"this_property": ["HSE06 single point with band energies, 6 runs (12 atoms): from 16 s (15 k-points, bands at 7 k-points) to 71 s (60 k-points, bands at 5 k-points) on 16 vCPUs, summing to 3.6 min.", "HSE06+SOC single point with band energies, 2 runs (12 atoms, 36 k-points): 5.9 min (bands at 5 k-points) and 6.3 min (bands at 3 k-points) on 32 vCPUs (Intel Xeon).", "Together these used 7.5 vCPU-hours."]}}